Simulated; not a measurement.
{"formula": "VMo4Si3", "space_group": "I4/mcm", "property": "electric field gradients and quadrupole couplings", "method": {"name": "r²SCAN", "program": "dft", "known_error": "In our tests on 74 crystals, 83 quadrupole couplings of various elements lay typically 10% from the measured ones, and within 25% four times in five, though small ones can be far off."}, "notes": ["The gradients are for atoms at rest. Vzz is the tensor's principal value of largest size. A coupling is the size of eQVzz/h, for the isotope's tabulated quadrupole moment Q (Stone, IAEA, INDC(NDS)-0833, 2021). A site's number counts its element's sites in the structure's order."], "caution": "Some of these results are doubtful; see the notes after them.", "structure": {"cell": {"a": 9.611, "c": 4.809}, "sites": [["V", "4b", 0, 0.5, 0.25], ["Mo", "16k", 0.0784, 0.2257, 0], ["Si", "4a", 0, 0, 0.25], ["Si", "8h", 0.1625, 0.6625, 0]], "relaxed_in": "r²SCAN", "starting_structure": "a calculated one from the Materials Project"}, "values": {"sites": {"V": {"Vzz_1e21_V_per_m2": -0.89, "asymmetry": 0.0, "Vzz_axis": "along c (towards a neighbouring V)", "isotope": "51V", "quadrupole_coupling_size_MHz": 1.12, "highest_NQR_line_MHz": 0.241}, "Mo": {"Vzz_1e21_V_per_m2": -3.36, "asymmetry": 0.82, "isotope": "95Mo", "quadrupole_coupling_size_MHz": 1.79, "highest_NQR_line_MHz": 0.488}, "Si1": {"Vzz_1e21_V_per_m2": 3.07, "asymmetry": 0.0}, "Si2": {"Vzz_1e21_V_per_m2": 3.17, "asymmetry": 0.35}}}, "ground_state": {"method": "r²SCAN", "program": "dft", "energy_above_hull_meV_per_atom": 0, "magnetic_order": "none"}, "notes_on_the_results": {"notes": ["By Löwdin's projections, V's d orbitals hold 4.04 electrons, and dxy + dx²−y² − (dxz + dyz)/2 − dz² is −0.11, with z along the axis of Vzz. These counts move charge from anions to cations, so they compare only between sites with like neighbours, and to about 0.03 electron. A positive imbalance makes Vzz more positive, but uneven p orbitals, which aren't counted, often outweigh it.", "At Mo, Si1 and Si2, a coarser mesh of k-points may change the gradient by up to a quarter, or by 0.04 × 10²¹ V/m² where it is small.", "Where the asymmetry is near 1, Vzz's sign and axis say little."]}, "run_times": {"this_property": ["r²SCAN single point with electric field gradients (16 atoms, 1,029 k-points): 11 s on 16 vCPUs (AMD EPYC).", "r²SCAN single point with electric field gradients (16 atoms, 375 k-points): 18 s on 4 vCPUs (AMD EPYC).", "r²SCAN single point (16 atoms, 375 k-points): 26 s on 4 vCPUs (AMD EPYC).", "Together these used 5.9 vCPU-minutes."]}}